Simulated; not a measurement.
{"formula": "Sr3CaIrO6", "space_group": "R-3c", "property": "surface energy and band edges", "of": {"face": "(0 2 -2 1)", "terminations": ["O (out of SrCaO2), with O at 0.39 Å, Sr at 0.90 Å, Ir at 1.00 Å, Sr at 1.09 Å and O at 1.35 Å beneath it as cut", "O, with SrCaO (out of SrCaO2) at 0.64 Å and O at 1.03 Å beneath it as cut"]}, "method": {"name": "r²SCAN on a slab, with HSE06 for the band edges that are marked so", "program": "dft", "known_error": "Magnets with a gap are untested, and on ten faces of other crystals ionisation energies were on average 0.8 eV too low in r²SCAN and 0.4 eV off in HSE06, and up to 1.7 and 1.1 too low."}, "notes": ["The slab was started in the crystal's magnetic order, and no other was tried at the face.", "The band edges given are the crystal's own.", "The surface stress is rough: in our test on one face of a metal, it went from 0.8 to 1.9 N/m with the mesh and the thickness.", "The moments are sizes, for each element's outermost atoms, however deep those lie. Each is within a sphere whose radius is about 0.4 of its atom's shortest bond, so a change in that bond at the face changes the value by that alone.", "The cut isn't flat, but goes round some atoms.", "The cut breaks 25.2 Sr–O (2.52 to 2.79 Å), 2.5 Ca–O (2.34 to 2.35 Å) and 1.3 Ir–O (2.08 Å) bonds per nm², for the two new faces together.", "The slab's two sides differ, so its energy and stress are their means, and any pair of numbers is in the order of the terminations.", "The slab's atoms weren't shaken in DFT, so any distortion that orders the orbitals at the face may have been missed. In our tests with a U on six faces whose ions have a choice of orbitals, shaking lowered two surface energies, by 12 and 23%.", "The slab is bare and stoichiometric. A learned potential (PET-OMat) chose its cut and starting positions, from which r²SCAN relaxed it, with its middle held. A reconstruction may have been missed.", "The values leave out spin–orbit coupling.", "The remaining notes are on the crystal's structure and ground state.", "The magnetic orders were compared without spin–orbit coupling, which is strong on Ir, and can change which is lowest.", "r²SCAN can choose the wrong magnetic order, or give one to a crystal that really has none."], "caution": "Some of these results are doubtful; see the notes after them.", "values": {"mean_surface_energy_J_per_m2": 1.33, "ionisation_energy_eV": [3.4, 2.93], "electron_affinity_eV": [3.27, 2.79], "ionisation_energy_hse06_eV": [4.75, 3.62], "electron_affinity_hse06_eV": [3.4, 2.27], "work_function_eV": [3.35, 2.88], "mean_tensile_surface_stress_averaged_over_directions_N_per_m": 0.5, "outer_atoms_move_out_from_slab_middle_A": [{"O": -0.1}, {"O": -0.15}], "moment_within_spheres_of_topmost_atoms_μB": [{"Ir": 0.56}, {"Ir": 0.71}], "their_moment_within_spheres_in_the_crystal_μB": [{"Ir": 0.47}, {"Ir": 0.47}]}, "structure": {"cell": {"a": 9.743, "c": 11.459}, "sites": [["Sr", "18e", 0.3639, 0, 0.25], ["Ca", "6a", 0, 0, 0.25], ["Ir", "6b", 0, 0, 0], ["O", "36f", 0.0239, 0.1798, 0.3946]], "relaxed_in": "r²SCAN", "starting_structure": "a calculated one from the Materials Project", "slab": {"atoms": 110, "thickness_A": 19.8, "surface_cell": {"a": 9.46, "b": 9.5, "gamma": 62.0}}}, "ground_state": {"method": "r²SCAN", "program": "dft", "energy_above_hull_meV_per_atom": 0, "magnetic_order": "ferromagnetic"}, "notes_on_the_results": {"notes": ["The slab has next to no gap. That may be because its faces have states of their own or charge passes between them, but also because its d or f electrons have filled other orbitals than in the crystal, so all its values are doubtful.", "HSE06 was run on a mesh that is coarse for a slab with no gap, so its band edges are less sure.", "HSE06 changes the step in potential across the face by 0.5 eV, far more than usual, so its band edges are less sure.", "The remaining notes are on the crystal's structure and ground state.", "A distortion to a lower symmetry strains the crystal by up to 0.8% and shifts atoms by up to 0.03 Å, which is averaged out in the structure that is given.", "Without a U, the gap in r²SCAN of a compound with moments on an open d shell can be several times too narrow."]}, "run_times": {"this_property": ["The learned potential PET-OMat, first guess at the structure, which DFT may not use (22 atoms): 10 s on 4 vCPUs (Intel Xeon).", "The learned potential PET-OMat, screening and relaxations of candidate slabs, 4 runs: from 72 s (at most 96 atoms, 1 face) to 4.1 min (at most 96 atoms, 10 faces) on 16 vCPUs, summing to 9.5 min.", "r²SCAN relaxation in a fixed cell, 7 runs (spin-polarised, cell with vacuum): from 2.4 min (66 atoms, 12 k-points, 6 steps) to 15 min (110 atoms, 16 k-points, 7 steps) on 16 vCPUs (AMD EPYC), summing to 39 min.", "r²SCAN single point, 16 runs (spin-polarised): from 17 s (22 atoms, 5×5×5 k-mesh) to 11 min (66 atoms, 36 k-points, cell with vacuum) on 16 vCPUs, summing to 55 min.", "r²SCAN single point, 2 runs (110 atoms, 36 k-points, spin-polarised, cell with vacuum): 13 to 14 min each on 32 vCPUs (AMD EPYC).", "r²SCAN single point with band energies, 3 runs (spin-polarised): from 15 s (22 atoms, 54 k-points, bands at 1 k-point) to 5.9 min (110 atoms, 15 k-points, bands at 17 k-points, cell with vacuum) on 16 vCPUs (AMD EPYC), summing to 12 min.", "r²SCAN single point with band energies (22 atoms, 3×3×3 k-mesh, bands at 1 k-point, spin-polarised): 26 s on 4 vCPUs (AMD EPYC).", "r²SCAN single point with band energies (110 atoms, 36 k-points, bands at 14 k-points, spin-polarised, cell with vacuum): 16 min on 32 vCPUs (AMD EPYC).", "HSE06 single point with band energies (22 atoms, 3×3×3 k-mesh, bands at 6 k-points, spin-polarised): 1.7 min on 16 vCPUs (AMD EPYC).", "HSE06 single point, unfinished (66 atoms, 6 k-points, spin-polarised, cell with vacuum): 5.1 h on 16 vCPUs (AMD EPYC).", "HSE06 single point (44 atoms, 9 k-points, spin-polarised, cell with vacuum): 48 min on 16 vCPUs (AMD EPYC).", "HSE06 single point (66 atoms, 9 k-points, spin-polarised, cell with vacuum): 2.9 h on 32 vCPUs (AMD EPYC).", "Together these used 242 vCPU-hours.", "These runs were for 3 cuts of its faces together."]}}